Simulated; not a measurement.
{"formula": "C5H6Br2N2O2", "space_group": "Pnma", "property": "effective masses", "method": {"name": "r²SCAN+rVV10 without spin–orbit coupling or phonons, as the bare bands' conductivity masses, averaged over each edge's carriers at 300 K", "program": "The DFT code and BoltzTraP2 26.3.1", "known_error": "We have no test on crystals of molecules, whose masses depend strongly on the functional, and whose real carriers often hop as small polarons."}, "notes": ["A carrier's mass is the harmonic mean over directions.", "The distance to the next band is the least at one k-point, among the states within 0.1 eV of the edge.", "Values are capped at 50 mₑ. A heavier mass is only rough, and the interpolation's noise can make it far too light.", "Coordinates of k are in the reciprocal axes of the conventional cell.", "The remaining notes are on the crystal's structure and ground state.", "In a crystal of molecules, the gap in r²SCAN+rVV10 was typically 35 to 45% narrower than by G₀W₀ in our tests."], "structure": {"cell": {"a": 7.877, "b": 7.482, "c": 13.182}, "sites": [["C", "4c", 0.1316, 0.25, 0.0575], ["C", "4c", 0.2993, 0.25, 0.1174], ["C", "4c", 0.3533, 0.25, 0.9402], ["C", "8d", 0.1867, 0.5821, 0.6817], ["H", "8d", 0.0678, 0.5862, 0.7239], ["H", "8d", 0.1894, 0.0387, 0.6357], ["H", "8d", 0.2101, 0.0784, 0.2367], ["O", "4c", 0.4201, 0.25, 0.8576], ["O", "4c", 0.4906, 0.25, 0.4053], ["N", "4c", 0.1746, 0.25, 0.9575], ["N", "4c", 0.4229, 0.25, 0.0338], ["Br", "4c", 0.0282, 0.25, 0.8487], ["Br", "4c", 0.1567, 0.25, 0.4473]], "relaxed_in": "r²SCAN+rVV10", "starting_structure": "a measured one from the Crystallography Open Database"}, "values": {"electron_mass_mₑ": 2.4, "electron_masses_by_direction_mₑ": {"along a": 0.81, "along c": 46, "along b": "over 50"}, "electron_density_of_states_mass_mₑ": 8.4, "effective_density_of_conduction_states_at_300_K_per_cm3": 6.1e+20, "conduction_bottom_at": "zone-boundary point k = (0, 0, 0.5)", "distance_to_the_next_conduction_band_eV": 0.0, "hole_mass_mₑ": 2.4, "hole_masses_by_direction_mₑ": {"along a": 1.3, "along c": 3.1, "along b": 7.0}, "hole_density_of_states_mass_mₑ": 2.6, "effective_density_of_valence_states_at_300_K_per_cm3": 1e+20, "valence_top_at": "Γ", "distance_to_the_next_valence_band_eV": 0.0}, "ground_state": {"method": "r²SCAN+rVV10", "program": "dft", "energy_above_hull_meV_per_atom": 344, "magnetic_order": "none"}, "notes_on_the_results": {"notes": ["The conduction band comes within 0.02 eV of its bottom at Γ too.", "Electrons, whose edge lies at the zone-boundary point k = (0, 0, 0.5): 0.81 mₑ along a, 45.5 along c and 110 along b, with a harmonic mean of 2.38. Their band comes within 0.02 eV of that edge at Γ, where the gap counts as direct. Their density-of-states mass, with all bands and valleys, is 8.38 mₑ. Two bands meet at the edge, to within 5 meV.", "The remaining notes are on the crystal's structure and ground state.", "Its volume ends 8% smaller than in the measured structure from which it began. The calculation leaves out thermal and zero-point expansion."]}, "run_times": {"this_property": ["r²SCAN+rVV10 single point with band energies, 6 runs (68 atoms, 18 k-points): from 12 s (bands at 24 k-points) to 2.1 min (bands at 320 k-points) on 16 vCPUs, summing to 6.0 min.", "BoltzTraP2, band interpolation and Boltzmann transport (68 atoms, 8 bands, 290 irreducible k-points): 3 s on 4 vCPUs (Intel Xeon).", "Together these used 95 vCPU-minutes."]}}